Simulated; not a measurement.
{"formula": "Mg2MnO4", "space_group": "P4_122", "property": "band gap", "method": {"name": "HSE06, without phonons or spin–orbit coupling", "program": "dft", "known_error": "In our tests on 44 magnetic insulators of 3d metals, HSE06 missed the measured gap, mostly an edge of absorption, by 0.7 eV on average, and was usually too wide."}, "notes": ["The least direct gap is taken within one spin.", "Excitations within a partly filled d shell can absorb light far below this gap.", "The remaining notes are on the crystal's structure and ground state.", "r²SCAN+U can choose the wrong magnetic order, or give one to a crystal that really has none."], "caution": "The crystal's structure or ground state is in some doubt; see the notes after the results.", "structure": {"cell": {"a": 5.904, "c": 8.231}, "sites": [["Mg", "4a", 0, 0.2527, 0], ["Mg", "4c", 0.2496, 0.2496, 0.375], ["Mn", "4b", 0.5, 0.2506, 0], ["O", "8d", 0.0334, 0.2684, 0.7495], ["O", "8d", 0.2657, 0.4827, 0.9817]], "relaxed_in": "r²SCAN+U (U = 1.7 eV on Mn)", "starting_structure": "a guess, made by putting other elements into another crystal's structure, and relaxing or resizing it with learned potentials"}, "values": {"band_gap_eV": 3.97, "gap_type": "indirect", "valence_top_at": "X", "conduction_bottom_at": "M", "least_direct_gap_eV": 4.09, "least_direct_gap_at": "M", "sizes_of_the_largest_moments_within_atomic_spheres_μB": {"Mn": 2.64}}, "ground_state": {"method": "r²SCAN+U", "program": "dft", "energy_above_hull_meV_per_atom": 0, "band_gap_eV": 2.73, "magnetic_order": "ferromagnetic", "kind_of_order_is_decided_in_this_method": false}, "notes_on_the_results": {"notes": ["Both edges belong to the majority spin.", "The remaining notes are on the crystal's structure and ground state.", "The magnetic order is undecided, since the lowest states are too close to rank with confidence.", "The gap depends on the order: in r²SCAN+U and on the same k-points, another state, with opposed spins and no net moment, has a gap that is 0.23 eV wider."]}, "run_times": {"this_property": ["HSE06 single point with band energies (28 atoms, 32 k-points, bands at 4 k-points, spin-polarised): 72 s on 16 vCPUs (AMD EPYC)."]}}